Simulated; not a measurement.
{"formula": "Ta3W", "space_group": "Immm", "property": "surface energy and work function", "of": {"face": "(1 0 1)", "terminations": ["Ta, with Ta at 0.74 Å and Ta at 1.48 Å beneath it as cut", "W, with Ta at 0.80 Å beneath it as cut"]}, "method": {"name": "r²SCAN on a slab", "program": "dft", "known_error": "In our r²SCAN tests, work functions were 0.2 eV too low on average and up to 0.7 (37 faces of 16 crystals), and five elements' mean surface energies within 21% of measurement; compounds' are untested."}, "notes": ["The surface stress is rough: in our test on one face of a metal, it went from 0.8 to 1.9 N/m with the mesh and the thickness.", "The cut breaks 30.8 Ta–Ta (2.83 to 3.26 Å), 26.4 Ta–W (2.76 to 3.33 Å) and 4.4 W–W (3.26 Å) bonds per nm², for the two new faces together.", "The slab's two sides differ, so its energy and stress are their means, and any pair of numbers is in the order of the terminations.", "The slab is bare and stoichiometric. A learned potential (PET-OMat) chose its cut and starting positions, from which r²SCAN relaxed it, with its middle held. A reconstruction may have been missed, and no other thickness was tried.", "The values leave out spin–orbit coupling."], "values": {"mean_surface_energy_J_per_m2": 3.19, "work_function_eV": [3.79, 3.72], "mean_tensile_surface_stress_averaged_over_directions_N_per_m": 2.8, "outer_atoms_move_out_from_slab_middle_A": [{"Ta": -0.16}, {"W": -0.22}]}, "structure": {"cell": {"a": 3.258, "b": 4.622, "c": 9.263}, "sites": [["Ta", "2a", 0, 0, 0], ["Ta", "4j", 0.5, 0, 0.2593], ["W", "2c", 0.5, 0.5, 0]], "relaxed_in": "r²SCAN", "starting_structure": "a calculated one from the Alexandria database", "slab": {"atoms": 20, "thickness_A": 15.4, "surface_cell": {"a": 4.62, "b": 5.43, "gamma": 115.2}}}, "ground_state": {"method": "r²SCAN", "program": "dft", "energy_above_hull_meV_per_atom": 0, "magnetic_order": "none"}, "notes_on_the_results": {"notes": ["Another cut of this face gives 3.17 J/m²."]}, "run_times": {"this_property": ["The learned potential PET-OMat, first guess at the structure, which DFT may not use (4 atoms): 6 s on 4 vCPUs (AMD EPYC).", "The learned potential PET-OMat, screening and relaxations of candidate slabs, 4 runs (at most 112 atoms): from 21 s (1 face) to 85 s (13 faces) on 16 vCPUs (AMD EPYC), summing to 2.6 min.", "r²SCAN relaxation in a fixed cell, 5 runs (cell with vacuum): from 19 s (12 atoms, 96 k-points, 4 steps) to 71 s (40 atoms, 35 k-points, 6 steps) on 16 vCPUs (AMD EPYC), summing to 3.9 min.", "r²SCAN single point, 4 runs: from 22 s (4 atoms, 3,168 k-points) to 95 s (12 atoms, 204 k-points, cell with vacuum) on 4 vCPUs (AMD EPYC), summing to 2.9 min.", "r²SCAN single point, 6 runs: from 23 s (8 atoms, 1,632 k-points) to 69 s (32 atoms, 102 k-points, cell with vacuum) on 16 vCPUs (AMD EPYC), summing to 4.9 min.", "Together these used 3.2 vCPU-hours.", "These runs were for 5 cuts of its faces together."]}}